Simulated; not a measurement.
{"formula": "Rb2PaNpSe4", "space_group": "P2/m", "property": "Mössbauer parameters", "of": {"nucleus": "237Np"}, "method": {"name": "r²SCAN+rVV10", "program": "dft", "known_error": "In our tests its isomer shifts missed 6 measured ones by 6 mm/s on average, of a range of 92."}, "notes": ["The parameters are for atoms at rest. They are calculated with harder PAW data than usual. Velocities are for the γ ray of 59.54 keV. The coupling is eQVzz, for the ground level's tabulated quadrupole moment Q of +3886 mb (Stone, IAEA, INDC(NDS)-0833, 2021).", "The isomer shift is against NpAl₂, from the density at the nucleus by a straight line that is fitted to the measured shifts of 6 sites. So few sites, of which only one is in a metal, make the known error itself unsure. The one of Np(VI) was missed by 16 mm/s when it was left out of the fit. We haven't compared this nucleus's calculated couplings with measured ones.", "Spin–orbit coupling is left out, which can move the gradients at and beside Pa and Np. In our tests it moved some heavy elements' by next to nothing, and Bi's in Bi₂Se₃ by over half.", "The gradients are those of the magnetic state, whose order, uneven filling of the orbitals or slight distortion can give a site a gradient or an asymmetry that the structure's symmetry forbids.", "The remaining notes are on the crystal's structure and ground state.", "Few compounds of Pa have been made, so a missing competing phase is likelier than usual.", "A partly filled 5f shell has several states in r²SCAN, and a calculation can end in one that is up to 0.1 eV per atom above the lowest, with another gap and another ranking of the magnetic orders.", "The ground state's moments on protactinium and neptunium are the spins alone, without the orbital moments that spin–orbit coupling brings. The real moments on protactinium and neptunium, and their order, may be quite different, or they may vanish.", "r²SCAN puts the filled 5f levels of protactinium and neptunium too high and the empty ones too low, which can close a gap.", "r²SCAN+rVV10 can give a metal moments that are too large, or that the real one lacks, and can choose the wrong order."], "caution": "The crystal's structure or ground state is in some doubt; see the notes after the results.", "values": {"sites": {"Np": {"isomer_shift_mm_per_s": 24, "quadrupole_coupling_mm_per_s": null}}}, "structure": {"cell": {"a": 7.39, "b": 4.213, "c": 8.349, "beta": 106.65}, "sites": [["Rb", "1a", 0, 0, 0], ["Rb", "1e", 0.5, 0.5, 0], ["Pa", "1f", 0, 0.5, 0.5], ["Np", "1g", 0.5, 0, 0.5], ["Se", "2m", 0.2323, 0, 0.7043], ["Se", "2n", 0.2596, 0.5, 0.2956]], "relaxed_in": "r²SCAN+rVV10", "starting_structure": "a calculated one from the Alexandria database"}, "ground_state": {"method": "r²SCAN+rVV10", "program": "dft", "energy_above_hull_meV_per_atom": 19, "magnetic_order": "antiferromagnetic", "kind_of_order_is_decided_in_this_method": false}, "notes_on_the_results": {"notes": ["At Np the calculation gives a quadrupole coupling eQVzz of +12.92 mm/s, from Vzz = +6.60 at 44° to its shortest bond (to Se) and η = 0.70 (a coarser mesh of k-points changes it by 1.31 mm/s), with Vzz in 10²¹ V/m².", "No quadrupole coupling is given as a value, since the f shell may be partly filled, and this calculation can't be relied on for which of its orbitals are filled.", "No hyperfine field is given, since at Np it usually comes mostly from the 5f electrons' orbital moment, which needs spin–orbit coupling.", "The remaining notes are on the crystal's structure and ground state.", "The magnetic order is undecided, since the lowest states are too close to rank with confidence.", "Spin–orbit coupling takes the ground state's density of states at the Fermi level from 0.33 to 0.43 per eV per atom."]}, "run_times": {"this_property": ["r²SCAN+rVV10 single point with electric field gradients (16 atoms, 420 k-points, spin-polarised, 800 eV cutoff): 17 min on 32 vCPUs (Intel Xeon).", "r²SCAN+rVV10 single point with electric field gradients (16 atoms, 192 k-points, spin-polarised, 800 eV cutoff): 14 min on 16 vCPUs (Intel Xeon).", "Together these used 13 vCPU-hours."]}}